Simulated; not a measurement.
{"formula": "CdCl2", "space_group": "R-3m", "property": "the optical frequencies, with the atoms that move in each", "method": {"name": "lattice dynamics at Γ, starting from the crystal as relaxed in MS2", "program": "VASP 6.6.1", "run_in": "MS2", "as_run": ["VASP calculated the vibrations at Γ from displacements in MS2, for the relaxed crystal."], "in_general": "The harmonic frequencies at the zone centre of the primitive cell are calculated in the ground state's own method and magnetic order, for a metal or an insulator. They leave out the longitudinal shift, anharmonicity and the rest of the zone, so they can't show that a crystal is stable. Against 15 or more crystals' measurements, r²SCAN's and HSE06's highest frequency was typically 2 or 3% off, more if soft. Our DFT code gives the force constants, or VASP the forces on displaced atoms, from which our own scripts take them. The scripts impose the crystal's symmetry and the acoustic sum rule, and find the modes."}, "notes": ["VASP calculated the vibrations at Γ from displacements in MS2, for the relaxed crystal."], "structure": {"cell": {"a": 3.847, "c": 18.774}, "sites": [["Cd", "3a", 0, 0, 0], ["Cl", "6c", 0, 0, 0.2572]], "relaxed_in": "MS2", "starting_structure": "a measured one from the Crystallography Open Database"}, "values": {"lowest_optical_vibration_at_Γ_in_cm⁻¹": 127, "highest_vibration_at_Γ_without_the_longitudinal_shift_in_cm⁻¹": 220}, "notes_on_the_results": {"notes": ["Optical vibrations at Γ in cm⁻¹, each with the element that has the largest share of its kinetic energy: 127 (×2, 100% Cl), 152 (×2, 61% Cl), 210 (61% Cl), 220 (100% Cl). In a polar crystal these are the transverse frequencies.", "Each element's frequency in cm⁻¹, if one of its atoms moved in every primitive cell, all in step, with the other atoms held, as a root mean square over sites and directions: Cd 108 and Cl 151. That leaves out the forces between an atom and its own copies, the nearest 3.8 Å away, so an atom that moved alone could be far faster. The root mean square of all the frequencies at Γ, with the three acoustic ones as zero, is 138 cm⁻¹."]}, "run_times": {"this_calculation": ["VASP, MS2 forces in one displaced cell for Γ phonons, 4 runs (3 atoms, 108 k-points): 24 to 32 s each on 16 vCPUs, summing to 1.9 min."]}}